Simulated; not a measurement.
{"formula": "BiHP4O12", "space_group": "P-1", "property": "dielectric response", "method": {"name": "r²SCAN perturbation theory, at 0 K", "program": "dft", "known_error": "In our tests of r²SCAN on salts of Pb or Bi, without spin–orbit coupling, the static permittivity was typically 17% from the measured one and up to 68% (12 crystals), and no electronic permittivity under 10 was compared with a measurement, but no tested crystal was molecular or hydrogen-bonded."}, "notes": ["Harmonic stretches of bonds to H lie several per cent above the real ones.", "Any group that turns in the real crystal, and would add to the static permittivity, is held here in one orientation.", "The indices and the reflectance, at normal incidence, hold well below the gap and above the vibrations, and the polarisability is by Clausius and Mossotti's relation. A single permittivity is a mean over directions, and the single index and the reflectance follow from the mean electronic permittivity. The principal indices are listed lowest first, and the birefringence is their spread.", "Tensors have x along a and y in the plane of a and b, and a Born tensor is that of the atom at its site's listed position, with a row for each direction of the field. An element's sites are numbered in the structure's order.", "The listed frequencies are harmonic, at Γ and transverse, with each degenerate set given once. Stability away from Γ wasn't calculated.", "The remaining notes are on the crystal's structure and ground state.", "With spin–orbit coupling a gap in r²SCAN is usually too narrow, so it needn't be nearer the real one than the gap without."], "values": {"static_permittivity": 8.24, "electronic_permittivity": 2.83, "ionic_permittivity": 5.41, "refractive_index": 1.68, "principal_refractive_indices": [1.66, 1.686, 1.704], "birefringence": 0.044, "reflectance_below_the_gap": 0.065, "electronic_polarisability_Å3_per_formula_unit": 20.8, "static_permittivity_tensor": [[7.92, -0.87, -0.49], [-0.87, 7.64, 0.42], [-0.49, 0.42, 9.16]], "electronic_permittivity_tensor": [[2.82, -0.05, -0.04], [-0.05, 2.81, 0], [-0.04, 0, 2.86]], "born_charges_e": [{"site": "Bi", "mean": 4.76, "tensor": [[4.52, -0.3, -0.33], [-0.37, 4.76, 0.39], [-0.27, 0.5, 5.01]]}, {"site": "H", "mean": 0.76, "tensor": [[0.78, -0.23, -0.25], [-0.39, 0.67, 0.26], [-0.31, 0.21, 0.82]]}, {"site": "P1", "mean": 3.78, "tensor": [[3.96, -0.29, 0.26], [-0.14, 3.85, -0.97], [-0.71, 0.02, 3.54]]}, {"site": "P2", "mean": 4.01, "tensor": [[4.06, 0.1, -0.47], [-0.04, 3.93, 0.51], [0.02, -0.91, 4.03]]}, {"site": "P3", "mean": 3.86, "tensor": [[3.71, 0.28, 0.74], [0.05, 3.91, 0.33], [0.02, -0.6, 3.96]]}, {"site": "P4", "mean": 3.75, "tensor": [[4.13, -0.34, -0.43], [0.35, 3.46, -0.88], [0.47, 0.07, 3.66]]}, {"site": "O1", "mean": -1.74, "tensor": [[-1.01, -0.16, -0.05], [-0.27, -2.85, -0.85], [-0.13, -0.53, -1.36]]}, {"site": "O2", "mean": -1.65, "tensor": [[-1.68, 0.78, 0.19], [0.74, -2.2, -0.15], [0.28, -0.29, -1.05]]}, {"site": "O3", "mean": -1.78, "tensor": [[-1.9, 0.29, 0.97], [0.06, -1.01, 0.24], [1.07, -0.05, -2.42]]}, {"site": "O4", "mean": -1.93, "tensor": [[-1.13, 0.54, -0.33], [0.42, -2.53, 1.09], [-0.16, 1.19, -2.11]]}, {"site": "O5", "mean": -1.77, "tensor": [[-3.08, -0.39, -0.54], [-0.22, -1.16, -0.1], [-0.31, -0.13, -1.07]]}, {"site": "O6", "mean": -1.61, "tensor": [[-1.69, -0.08, -0.72], [-0.06, -0.93, 0.11], [-0.89, -0.07, -2.2]]}, {"site": "O7", "mean": -1.83, "tensor": [[-1.8, -0.08, 1.13], [0.05, -0.95, 0.03], [0.95, 0.32, -2.74]]}, {"site": "O8", "mean": -1.7, "tensor": [[-1.07, -0.29, -0.13], [-0.08, -2.77, -0.86], [0.01, -0.58, -1.27]]}, {"site": "O9", "mean": -1.34, "tensor": [[-1.15, 0.16, 0.15], [-0.03, -1.85, -0.23], [0.07, -0.34, -1.01]]}, {"site": "O10", "mean": -1.83, "tensor": [[-2.0, 0.22, -0.94], [0.35, -1.02, -0.05], [-0.65, 0.09, -2.46]]}, {"site": "O11", "mean": -1.85, "tensor": [[-3.52, 0.27, 0.39], [0.01, -0.99, -0.03], [0.25, 0, -1.03]]}, {"site": "O12", "mean": -1.91, "tensor": [[-1.12, -0.48, 0.38], [-0.45, -2.31, 1.17], [0.29, 1.09, -2.29]]}], "infrared_active_frequencies_cm-1": [82, 100, 104, 116, 120, 138, 148, 153, 156, 167, 179, 202, 227, 263, 288, 299, 318, 328, 351, 356, 374, 404, 409, 419, 462, 464, 477, 495, 515, 543, 556, 581, 621, 657, 724, 727, 796, 916, 973, 1009, 1021, 1075, 1080, 1101, 1139, 1148, 1202, 1231, 1242, 1312, 3320], "permittivity_that_each_adds": [0.18, 0.26, 0.63, 0.74, 0.27, 0.53, 0.12, 0.01, 0.22, 0.24, 0.07, 0.11, 0.12, 0.02, 0.05, 0.01, 0.02, 0.04, 0.07, 0.01, 0.04, 0.05, 0.05, 0.04, 0.08, 0.07, 0.23, 0.21, 0.05, 0.02, 0.02, 0.01, 0.06, 0.0, 0.01, 0.03, 0.01, 0.12, 0.11, 0.02, 0.14, 0.02, 0.04, 0.01, 0.01, 0.02, 0.09, 0.08, 0.03, 0.01, 0.01], "other_optical_frequencies_cm-1": [58, 63, 72, 82, 87, 100, 101, 116, 132, 142, 146, 167, 171, 183, 221, 241, 264, 275, 315, 318, 324, 357, 363, 387, 401, 412, 416, 453, 467, 490, 500, 509, 546, 571, 588, 622, 673, 715, 749, 781, 917, 978, 1013, 1021, 1067, 1077, 1115, 1134, 1168, 1205, 1228, 1235, 1257, 3320], "highest_polar_longitudinal_frequency_cm-1": 3340}, "structure": {"cell": {"a": 7.106, "b": 8.645, "c": 8.877, "alpha": 98.75, "beta": 112.02, "gamma": 107.86}, "sites": [["Bi", "2i", 0.0966, 0.2636, 0.261], ["H", "2i", 0.482, 0.8579, 0.7583], ["P", "2i", 0.0795, 0.3855, 0.6599], ["P", "2i", 0.2073, 0.1921, 0.893], ["P", "2i", 0.3884, 0.7104, 0.42], ["P", "2i", 0.4304, 0.8708, 0.1591], ["O", "2i", 0.0416, 0.0305, 0.7563], ["O", "2i", 0.1125, 0.5678, 0.696], ["O", "2i", 0.1734, 0.3156, 0.5547], ["O", "2i", 0.1709, 0.3526, 0.8421], ["O", "2i", 0.1793, 0.7372, 0.4252], ["O", "2i", 0.1927, 0.8009, 0.0421], ["O", "2i", 0.2414, 0.2122, 0.0716], ["O", "2i", 0.3226, 0.5407, 0.3012], ["O", "2i", 0.4331, 0.9385, 0.8092], ["O", "2i", 0.4429, 0.2393, 0.3985], ["O", "2i", 0.4494, 0.2286, 0.9026], ["O", "2i", 0.4783, 0.8585, 0.3452]], "relaxed_in": "r²SCAN", "starting_structure": "a measured one from the Crystallography Open Database"}, "ground_state": {"method": "r²SCAN", "program": "dft", "energy_above_hull_meV_per_atom": 0, "magnetic_order": "none"}, "notes_on_the_results": {"notes": ["Of the 5.41 that the ions add to the mean permittivity, 0.74 comes from the vibration at 116 cm⁻¹ (kinetic energy 48% Bi, 35% O and 17% P), 0.63 from that at 104 cm⁻¹ (51% O, 31% Bi and 17% P) and 0.53 from that at 138 cm⁻¹ (59% O, 20% P and 19% Bi). The lowest vibration that adds 0.1 or more is at 82 cm⁻¹ (74% O, 15% P and 11% Bi), and adds 0.18. The polar vibrations' mean frequency, weighted by what each adds and taken over inverse squares, is 147 cm⁻¹.", "The lowest optical vibration's kinetic energy is 63% Bi, 24% O and 14% P, and the highest one's 94% H.", "The structure's symmetry forbids piezoelectricity.", "The remaining notes are on the crystal's structure and ground state.", "Without spin–orbit coupling, a wide gap in r²SCAN of an oxide of Bi is typically within about 10% of the measured edge of absorption."]}, "run_times": {"this_property": ["r²SCAN DFPT Γ-point phonons, permittivity and Born charges with their ground state (36 atoms, 24 k-points, further k-points of its own for the field's response): 67 s on 16 vCPUs (AMD EPYC)."]}}